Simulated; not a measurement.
{"formula": "Rb2Np3ZrO12", "space_group": "R-3m", "property": "orbital make-up of the electronic states", "method": {"name": "r²SCAN+U (U = 1 eV on Np), with Löwdin's projections of the states", "program": "dft", "known_error": "We haven't tested it with a U on an f shell, and without a U another choice of orbitals often changes a share by 10 to 60% of itself, and typically moves a centre by 0.1 eV, or by 0.3 for an early metal's d and 0.7 for a metal's p."}, "notes": ["The DFT code projects the states on free atoms' orbitals, made orthogonal by Löwdin's method, and our own script averages over energy, so counts and shares are approximate.", "A shell's centre is the mean energy of the middle 80% of its filled states, over all its element's atoms, and its marks are the means around their 10% and 90% points. Its count includes its share of the bonds, so a formally empty shell has one too.", "What a shell has below the lowest energy that is counted, as in the 2s bands of N, O and F, is left out, so its count can be short.", "Energies are from the valence-band top, and states are counted down to −12 eV, or −17 for Rb 4p. A shell may have gaps between its marks, so its centre is a mean and needn't be a level. Weight in a distant band can pull a mark far out, and the centre too.", "The U lowers the filled states of the shell that it acts on and raises the empty ones, so these figures depend on its size.", "In reality the 5f states of Np are much changed by spin–orbit coupling and by correlation, which are left out, so their figures are only a rough guide.", "The shares of the highest filled and the lowest empty state are means over any states that are degenerate with them. Those within 0.3 eV can differ, since a flatter band nearby can outweigh that state.", "The rest of the states lies in shells that aren't named, such as most elements' outer s, or in no orbital, as between the atoms. Most metals' empty p shells aren't projected on, so their neighbours' counts and shares take in part of that weight.", "The d shell of Np is wide enough to take in part of the neighbours' states, so its weight in the filled states can be too high.", "These states are calculated without spin–orbit coupling, which would split Rb 4p.", "The remaining notes are on the crystal's structure and ground state.", "The ground state's moments on neptunium are the spins alone, without the orbital moments that spin–orbit coupling brings. The real moments on neptunium, and their order, may be quite different, or they may vanish.", "With spin–orbit coupling a gap in r²SCAN+U is usually too narrow, so it needn't be nearer the real one than the gap without.", "r²SCAN+U can choose the wrong magnetic order, or give one to a crystal that really has none."], "caution": "The crystal's structure or ground state is in some doubt; see the notes after the results.", "values": {"filled_shells": {"Rb 4p": {"electrons_per_atom": 6.0, "centre_eV": -9.44, "lower_mark_eV": -9.5, "upper_mark_eV": -9.4}, "Np 6d": {"electrons_per_atom": 1.6, "centre_eV": -3.09, "lower_mark_eV": -4.0, "upper_mark_eV": -1.8}, "Np 5f": {"electrons_per_atom": 3.5, "centre_eV": -1.31, "lower_mark_eV": -2.8, "upper_mark_eV": -0.2}, "Zr 4d": {"electrons_per_atom": 1.7, "centre_eV": -3.12, "lower_mark_eV": -4.2, "upper_mark_eV": -1.4}, "O 2p": {"electrons_per_atom": 4.6, "centre_eV": -1.99, "lower_mark_eV": -3.7, "upper_mark_eV": -0.4}}, "shares_within_0.3_eV_of_the_valence_band_top_percent": {"O 2p": 54, "Np 5f": 42, "the rest": 4}, "shares_within_0.3_eV_of_the_conduction_band_bottom_percent": {"Np 5f": 90, "O 2p": 6, "Np 6d": 1, "the rest": 2}, "shares_of_the_highest_filled_state_percent": {"O 2p": 83, "Np 5f": 10, "the rest": 7}, "shares_of_the_lowest_empty_state_percent": {"Np 5f": 86, "O 2p": 8, "Np 6d": 1, "Zr 4d": 1, "the rest": 4}}, "structure": {"cell": {"a": 7.84, "c": 18.407}, "sites": [["Rb", "6c", 0, 0, 0.3733], ["Np", "9d", 0.5, 0, 0.5], ["Zr", "3a", 0, 0, 0], ["O", "18h", 0.1283, 0.8717, 0.1901], ["O", "18h", 0.1278, 0.8722, 0.9371]], "relaxed_in": "r²SCAN+U (U = 1 eV on Np)", "starting_structure": "a calculated one from the Alexandria database"}, "ground_state": {"method": "r²SCAN+U", "program": "dft", "energy_above_hull_meV_per_atom": 44, "magnetic_order": "antiferromagnetic", "kind_of_order_is_decided_in_this_method": false}, "notes_on_the_results": {"notes": ["The highest energy at which Rb 4p holds most of the states is −9.39 eV, and the next band begins 5.00 eV above that.", "The remaining notes are on the crystal's structure and ground state.", "The magnetic order is undecided, since the lowest states are too close to rank with confidence.", "The electrons with a U may settle in several states, and this is the lowest that a search found in this cell.", "The ground state's band edges weren't searched for again with spin–orbit coupling, so its gap with that may be too wide."]}, "run_times": {"this_property": ["r²SCAN+U single point with density of states (36 atoms, 4×4×4 k-mesh, 9×9×9 k-mesh for the density of states, spin-polarised): 9.4 min on 16 vCPUs (Intel Xeon)."]}}